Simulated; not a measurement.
{"formula": "CaPt3Al6", "space_group": "P2_1/m", "property": "Bader charges", "method": {"name": "r²SCAN, with Bader's analysis of the density", "program": "our DFT code", "known_error": "In our tests on over 100 crystals, our DFT code's and VASP's mean charges of an element differed by 0.01 e in the median, and by about 0.3 e at most, in perchlorates, where our DFT code's match a calculation with all the electrons."}, "notes": ["Sites are numbered by element in the order of the structure's list, and are given only where an element's atoms differ by 0.05 e or more.", "A Bader charge is not an oxidation state: in a salt it's usually smaller, and in an alloy it also counts how the atoms share the space.", "Our own script averages the atoms' charges, and gives any maximum of the density on a bond between two like atoms of a non-metal or metalloid to those atoms.", "Electrons between the atoms, as in an electride, count as an atom's unless the density has a maximum there.", "The values leave out spin–orbit coupling."], "structure": {"cell": {"a": 8.397, "b": 4.27, "c": 9.788, "beta": 93.41}, "sites": [["Ca", "2e", 0.0467, 0.25, 0.3073], ["Pt", "2e", 0.1684, 0.25, 0.876], ["Pt", "2e", 0.3774, 0.25, 0.1533], ["Pt", "2e", 0.7212, 0.25, 0.4845], ["Al", "2e", 0.2081, 0.25, 0.624], ["Al", "2e", 0.4248, 0.25, 0.42], ["Al", "2e", 0.4681, 0.25, 0.9147], ["Al", "2e", 0.6834, 0.25, 0.2176], ["Al", "2e", 0.6992, 0.25, 0.7338], ["Al", "2e", 0.8852, 0.25, 0.979]], "relaxed_in": "r²SCAN", "starting_structure": "a calculated one from the Alexandria database"}, "values": {"mean_charges_e": {"Ca": 1.39, "Pt": -4.0, "Al": 1.77}, "charges_of_unlike_sites_e": {"Pt1": -3.76, "Pt2": -3.88, "Pt3": -4.35, "Al1": 1.7, "Al2": 1.98, "Al3": 1.97, "Al4": 1.92, "Al5": 1.5, "Al6": 1.54}, "mean_basin_volumes_Å3": {"Ca": 13.6, "Pt": 37.5, "Al": 8.2}}, "ground_state": {"method": "r²SCAN", "program": "our DFT code", "energy_above_hull_meV_per_atom": 67, "magnetic_order": "none"}, "run_times": {"this_property": ["Our DFT code, r²SCAN single point with Bader charges (20 atoms, 270 k-points): 24 s on 16 vCPUs (AMD EPYC)."]}}